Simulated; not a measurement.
{"formula": "V2Ni3Pt", "space_group": "Pmm2", "property": "orbital make-up of the electronic states", "method": {"name": "r²SCAN, with Löwdin's projections of the states", "program": "our DFT code", "known_error": "In our tests on 61 crystals, our DFT code and VASP agreed within 0.05 eV on a centre and 1 point on a share nine times in ten, but another choice of orbitals often changes a share by 10 to 60% of itself, and typically moves a centre by 0.1 eV, or by 0.3 for an early metal's d and 0.7 for a metal's p."}, "notes": ["Our DFT code projects the states on free atoms' orbitals, made orthogonal by Löwdin's method, and our own script averages over energy, so counts and shares are approximate.", "A shell's centre is the mean energy of the middle 80% of its filled states, over all its element's atoms, and its marks are the means around their 10% and 90% points. Its count includes its share of the bonds, so a formally empty shell has one too.", "Energies are from the Fermi level, and states are counted down to −12 eV, or −17 for V 3d. A shell may have gaps between its marks, so its centre is a mean and needn't be a level. Weight in a distant band can pull a mark far out, and the centre too.", "Densities of states are of both spins, and are converged to about 5%, except beside narrow peaks and in dips. Those at the Fermi level are averaged over about 0.1 eV, so beside a steep edge they take in its tail.", "The rest of the states lies in shells that aren't named, such as most elements' outer s, or in no orbital, as between the atoms. Most metals' empty p shells aren't projected on, so their neighbours' counts and shares take in part of that weight.", "These states are calculated without spin–orbit coupling, which would split Pt 5d."], "caution": "The crystal's structure or ground state is in some doubt; see the notes after the results.", "values": {"filled_shells": {"V 3d": {"electrons_per_atom": 3.9, "centre_eV": -2.2, "lower_mark_eV": -4.9, "upper_mark_eV": -0.4}, "Ni 3d": {"electrons_per_atom": 8.8, "centre_eV": -2.11, "lower_mark_eV": -3.8, "upper_mark_eV": -0.8}, "Pt 5d": {"electrons_per_atom": 8.9, "centre_eV": -4.33, "lower_mark_eV": -6.1, "upper_mark_eV": -1.6}}, "states_at_the_fermi_level_per_eV_per_atom": 0.74, "mean_states_per_eV_per_atom_in_ranges_from_the_fermi_level": {"−1.5 to 0 eV": 1.49, "−0.3 to 0 eV": 0.87, "0 to 0.3 eV": 0.65, "0 to 1.5 eV": 0.97}, "shares_at_the_fermi_level_percent": {"V 3d": 46, "Ni 3d": 39, "Pt 5d": 6, "the rest": 10}, "states_at_the_fermi_level_per_eV_per_atom_of_its_element": {"V 3d": 1.02, "Ni 3d": 0.58, "Pt 5d": 0.26}}, "structure": {"cell": {"a": 2.629, "b": 3.52, "c": 7.803}, "sites": [["V", "1a", 0, 0, 0], ["V", "1d", 0.5, 0.5, 0.4752], ["Ni", "1a", 0, 0, 0.3134], ["Ni", "1a", 0, 0, 0.6315], ["Ni", "1d", 0.5, 0.5, 0.1612], ["Pt", "1d", 0.5, 0.5, 0.8195]], "relaxed_in": "r²SCAN", "starting_structure": "a calculated one from the Open Quantum Materials Database"}, "ground_state": {"method": "r²SCAN", "program": "our DFT code", "energy_above_hull_meV_per_atom": 47, "magnetic_order": "antiferromagnetic", "kind_of_order_is_decided_in_this_method": false}, "notes_on_the_results": {"notes": ["Within 1.5 eV of the Fermi level the density of states, per eV and atom and averaged over about 0.1 eV, is highest (2.32) at −0.95 eV. Within 1.5 eV of the Fermi level it is lowest (0.64) at +0.15 eV.", "The remaining notes are on the crystal's structure and ground state.", "The magnetic order is undecided, since the lowest states are too close to rank with confidence. DFT often gives a metal weak moments that the real one lacks, so this one's may not be real."]}, "run_times": {"this_property": ["Our DFT code, r²SCAN single point with density of states (24 atoms, 200 k-points, 1,197-point k-mesh for the density of states, spin-polarised): 12 min on 16 vCPUs (AMD EPYC)."]}}